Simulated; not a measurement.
{"formula": "Sr2Rh2Ga", "space_group": "Immm", "property": "orbital make-up of the electronic states", "method": {"name": "r²SCAN, with Löwdin's projections of the states", "program": "our DFT code", "known_error": "In our tests on 61 crystals, our DFT code and VASP agreed within 0.05 eV on a centre and 1 point on a share nine times in ten, but another choice of orbitals often changes a share by 10 to 60% of itself, and typically moves a centre by 0.1 eV, or by 0.3 for an early metal's d and 0.7 for a metal's p."}, "notes": ["Our DFT code projects the states on free atoms' orbitals, made orthogonal by Löwdin's method, and our own script averages over energy, so counts and shares are approximate.", "A shell's centre is the mean energy of the middle 80% of its filled states, over all its element's atoms, and its marks are the means around their 10% and 90% points. Its count includes its share of the bonds, so a formally empty shell has one too.", "Energies are from the Fermi level, and states are counted down to −12 eV, or −17 for Ga 4s and Ga 4p. A shell may have gaps between its marks, so its centre is a mean and needn't be a level. Weight in a distant band can pull a mark far out, and the centre too.", "Densities of states are of both spins, and are converged to about 5%, except beside narrow peaks and in dips. Those at the Fermi level are averaged over about 0.1 eV, so beside a steep edge they take in its tail.", "The rest of the states lies in shells that aren't named, such as most elements' outer s, or in no orbital, as between the atoms. Most metals' empty p shells aren't projected on, so their neighbours' counts and shares take in part of that weight.", "The empty d shell of Sr is projected on for the shares, and not for the counts.", "The d shell of Sr is wide enough to take in part of the neighbours' states, so its weight at the Fermi level can be too high."], "values": {"filled_shells": {"Rh 4d": {"electrons_per_atom": 8.8, "centre_eV": -1.87, "lower_mark_eV": -3.1, "upper_mark_eV": -0.9}, "Ga 4s": {"electrons_per_atom": 1.4, "centre_eV": -6.56, "lower_mark_eV": -7.3, "upper_mark_eV": -2.1}, "Ga 4p": {"electrons_per_atom": 2.2, "centre_eV": -2.74, "lower_mark_eV": -3.7, "upper_mark_eV": -0.9}}, "states_at_the_fermi_level_per_eV_per_atom": 0.48, "mean_states_per_eV_per_atom_in_ranges_from_the_fermi_level": {"−1.5 to 0 eV": 0.83, "−0.3 to 0 eV": 0.45, "0 to 0.3 eV": 0.45, "0 to 1.5 eV": 0.5}, "shares_at_the_fermi_level_percent": {"Rh 4d": 35, "Sr 4d": 26, "Ga 4p": 17, "Ga 4s": 4, "the rest": 18}, "states_at_the_fermi_level_per_eV_per_atom_of_its_element": {"Sr 4d": 0.31, "Rh 4d": 0.42, "Ga 4s": 0.097, "Ga 4p": 0.41}}, "structure": {"cell": {"a": 4.049, "b": 6.014, "c": 9.401}, "sites": [["Sr", "4i", 0, 0, 0.3035], ["Rh", "4g", 0, 0.2448, 0], ["Ga", "2b", 0, 0.5, 0.5]], "relaxed_in": "r²SCAN", "starting_structure": "a calculated one from the Alexandria database"}, "ground_state": {"method": "r²SCAN", "program": "our DFT code", "energy_above_hull_meV_per_atom": 8, "magnetic_order": "none"}, "notes_on_the_results": {"notes": ["Within 1.5 eV of the Fermi level the density of states, per eV and atom and averaged over about 0.1 eV, is highest (2.54) at the lower end of that range. Within 1.5 eV of the Fermi level it is lowest (0.35) at +0.70 eV.", "The remaining notes are on the crystal's structure and ground state.", "The crystal lies 8 meV per atom above another structure of this formula, one from OQMD in space group C2/c."]}, "run_times": {"this_property": ["Our DFT code, r²SCAN single point with density of states, 2 runs (5 atoms, 11×11×11 k-mesh, 20×20×20 k-mesh for the density of states): 29 to 40 s each on 16 vCPUs (AMD EPYC).", "Of these, the runs added for the analysis of the shells (methods run: r²SCAN) used 11 vCPU-minutes.", "Of these, the runs added for the analysis of the Fermi level (methods run: r²SCAN) used 7.7 vCPU-minutes.", "A calculation may also rest on runs that weren't added for it."]}}